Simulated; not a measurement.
{"material": "Tb on AlGaN₂(0001)", "family": "contacts to nitride semiconductors", "design": {"semiconductor": "AlGaN2", "face": "(0001)", "contact": "Tb"}, "name": "Tb on AlGaN₂(0001)", "semiconductor": "AlGaN2", "semiconductor_face": "(0001)", "contact": "Tb", "contact_structure": "hcp", "contact_space_group": "P6_3/mmc", "spin": "none, so any magnetic order is left out", "terminating_element": null, "segregated_element": null, "method": "Periodic cells of alternating semiconductor and contact, each with two interfaces and its own orientation of the contact, which takes the strain. The learned potential PET-MAD chose each cell's endings and arrangement. Our DFT code then relaxed all but the semiconductor's middle in r²SCAN (PAW, 480 eV). A barrier joins r²SCAN's Fermi level to the bulk's HSE06 band edges through the electrostatic potential in that middle, with spin–orbit coupling in the valence edge. It is the named face's, and the interface energy is the mean of that face's and the opposite one's. The interface energy is against the bulk semiconductor and the strained contact, whose strain energy is the learned potential's, at the chemical potentials given, which are in the middle of any range that is left free, and against the pure element for any added atoms. That with no reservoir has each cell at the potentials that favour it least, of those that the two crystals allow with the difference between the two mixed elements held as given. A relaxation has settled once its forces are under 0.12 eV/Å and the next step promises under 0.03 eV, or once they are under 0.35 eV/Å and two steps have gained under 0.03 eV.", "check_against_measurements": {"summary": "This method failed its comparison with measurements on such contacts. Against published electron barriers of 13 contacts on GaN and AlN, it was 1.16 eV off (root mean square), though studies of n-type and p-type layers differ by more than that among themselves. Within one study, the difference between two contacts was 1.00 eV off, which is worse than the 0.42 eV of predicting none. AlGaN₂, BN, most compounds and interface energies are unchecked. That comparison came before the search was made to favour stoichiometric faces, and a rerun of most of its cases was still worse than predicting none. The calculated gaps of GaN and AlN are 3.15 and 5.61 eV, against a measured 3.43 (Liu et al., MRS Proceedings) and 6.02 (Physical Review B 82, 075208, 2010). So these values are this method's, and aren't known to be a real contact's.", "properties": {}}, "known_limit": "Where our DFT code holds a lanthanide's 4f shell in the core, it uses pslibrary's PAW files with an added f projector. That projector was set by agreement with VASP, so a repeat in VASP isn't wholly independent.", "notes": ["across this face the ordered alloy is a stack of pure planes, and each face is tried with only three of its four endings, so which parent compound's layer the contact meets, and a surplus of up to a plane, needn't be a preference", "on this polar face the barrier is rough, as the potential's slope in the semiconductor's middle is followed in a straight line to the face", "the 4f electrons of Tb are held in the core, as for a trivalent atom", "every interface is clean and at 0 K; the search lets the outer 3 to 4 Å of each crystal mix, which for a reactive metal can take up most or all of the contact, as that may be only 11 Å thick", "the search is short and can miss the lowest arrangement, and the barriers have no image lowering or band bending", "the k-mesh is shifted to leave out the zone's centre, so states at a band's very edge aren't sampled; a negative barrier means that the Fermi level lies in the band, and its size is rough", "VASP supplied the band edges' small steps from the k-mesh to the true extrema, and the spin–orbit shift", "the learned potential was given Y in place of Tb", "the two mixed elements' chemical potentials differ as the energies of formation of AlN and GaN do, or as nearly as the contact allows", "in choosing the cells, any more or less N than a stoichiometric face has was priced at whichever end of the semiconductor's range of chemical potentials favours it least", "AlGaN₂ is an ordered crystal, which stands for the alloy with equal parts", "the search could add or remove outer atoms, so the element that meets the contact needn't be the one that usually ends this face"], "caution": "Some of these results are doubtful; see the notes after them.", "electron_barrier_eV": 2.68, "hole_barrier_eV": 1.5, "hse06_band_gap_eV": 4.18, "interface_energy_J_per_m2": -2.03, "interface_energy_with_no_reservoir_J_per_m2": -1.43, "values_are": "means over the cells", "cells_without_a_result": 0, "barrier_standard_error_eV": 0.27, "barrier_standard_error_is": "from the 0.27 eV by which such a contact's cells usually scatter", "chemical_potentials_against_the_elements_eV": {"Al": -2.6, "Ga": -0.65, "N": -0.65, "Tb": 0.0}, "cells": [{"contact_face": "(0001)", "contact_strains_percent": [-0.6, -0.6], "area_angstrom2": 34.3, "formula": "Al16Ga20N40Tb18", "electron_barrier_eV": 2.68, "hole_barrier_eV": 1.5, "interface_energy_J_per_m2": -2.03, "rough_electron_barrier_at_the_opposite_face_eV": 0.8, "k_mesh": [6, 6, 1], "largest_force_eV_per_angstrom": 0.054, "relaxation_settled": true, "thickest_mixed_layer_angstrom": 1.4, "contact_atoms": 18, "contact_atoms_over_3.6_angstrom_from_the_semiconductors": 6, "structure_from_the_learned_potential": {"lattice_angstrom": [[6.291, 0.0, 0.0], [-3.145, 5.448, 0.0], [1.04, -2.006, 40.215]], "species": ["Tb", "Tb", "Tb", "N", "Tb", "Tb", "Tb", "N", "N", "N", "N", "Ga", "Ga", "Ga", "Ga", "N", "N", "N", "N", "Al", "Al", "Al", "Al", "N", "N", "N", "N", "Ga", "Ga", "Ga", "Ga", "N", "N", "N", "N", "Al", "Al", "Al", "Al", "N", "N", "N", "N", "Ga", "Ga", "Ga", "Ga", "N", "N", "N", "N", "Al", "Al", "Al", "Al", "N", "N", "N", "N", "Ga", "Ga", "Ga", "Ga", "Al", "N", "N", "N", "N", "Al", "Al", "Al", "N", "N", "Ga", "Ga", "N", "Ga", "Ga", "N", "N", "Tb", "Tb", "Tb", "N", "N", "Tb", "Tb", "Tb", "Tb", "Tb", "Tb", "Tb", "Tb", "Tb"], "cartesian_positions_angstrom": [[3.736, 1.147, -15.375], [0.55, 2.897, -15.35], [-2.675, 4.942, -15.338], [-0.506, 1.205, -13.782], [-1.518, 2.933, -12.724], [1.602, 4.974, -12.524], [1.459, 1.152, -12.364], [3.165, 0.005, -10.671], [6.284, 0.002, -10.666], [1.559, 2.72, -10.614], [-1.568, 2.726, -10.51], [-1.564, 4.551, -9.876], [3.164, 1.817, -9.863], [-0.026, 1.822, -9.824], [1.568, 4.504, -9.782], [-1.571, 4.55, -7.932], [3.141, 1.812, -7.921], [0.002, 1.81, -7.903], [1.574, 4.538, -7.884], [4.714, 2.728, -7.321], [3.137, 0.006, -7.304], [-3.136, 5.449, -7.298], [1.575, 2.71, -7.297], [0.0, -0.0, -5.433], [-1.575, 2.727, -5.447], [3.143, 0.001, -5.436], [1.572, 2.723, -5.432], [1.572, 4.541, -4.746], [3.147, 1.818, -4.747], [-1.573, 4.54, -4.746], [-0.004, 1.818, -4.748], [1.573, 4.54, -2.798], [3.145, 1.816, -2.798], [-1.573, 4.54, -2.798], [0.0, 1.816, -2.798], [0.0, 0.0, -2.226], [-1.573, 2.724, -2.226], [3.145, 0.0, -2.226], [1.573, 2.724, -2.226], [0.0, 0.0, -0.334], [-1.573, 2.724, -0.334], [3.145, 0.0, -0.334], [1.573, 2.724, -0.334], [1.573, 4.54, 0.334], [3.145, 1.816, 0.334], [-1.573, 4.54, 0.334], [0.0, 1.816, 0.334], [1.573, 4.54, 2.3], [3.145, 1.816, 2.3], [-1.573, 4.54, 2.3], [0.0, 1.816, 2.3], [0.0, 0.0, 2.872], [-1.573, 2.724, 2.872], [3.145, 0.0, 2.872], [1.573, 2.724, 2.872], [-0.0, -0.002, 4.768], [-1.574, 2.724, 4.772], [3.147, 0.002, 4.769], [1.569, 2.727, 4.768], [1.573, 4.542, 5.43], [3.14, 1.819, 5.427], [-1.571, 4.544, 5.426], [0.0, 1.813, 5.427], [-1.571, 2.723, 7.931], [-1.564, 4.545, 7.396], [1.573, 4.54, 7.4], [3.134, 1.822, 7.396], [0.0, 1.804, 7.395], [3.149, 5.436, 7.967], [0.009, 5.458, 7.962], [1.557, 2.728, 7.966], [0.032, 5.48, 9.877], [3.156, 5.403, 9.885], [3.122, 1.881, 10.528], [-0.048, 1.765, 10.578], [1.523, 2.741, 9.884], [1.572, 4.545, 10.582], [-1.509, 4.519, 10.547], [4.721, 2.72, 9.813], [1.569, 4.581, 12.574], [0.518, 2.781, 13.316], [3.675, 0.953, 13.317], [3.661, 4.616, 13.308], [4.706, 2.789, 14.61], [1.573, 0.973, 14.622], [2.708, 2.639, 16.062], [5.85, 1.121, 16.065], [-0.704, 4.606, 16.067], [1.566, 0.988, 19.089], [4.716, 2.8, 19.087], [1.574, 4.62, 18.96], [-0.523, 4.62, 21.924], [5.755, 0.977, 21.953], [2.614, 2.82, 21.931]]}, "structure_relaxed_in_r2scan": {"lattice_angstrom": [[6.291, 0.0, 0.0], [-3.145, 5.448, 0.0], [1.029, -1.978, 40.102]], "species": ["Tb", "Tb", "Tb", "N", "Tb", "Tb", "Tb", "N", "N", "N", "N", "Ga", "Ga", "Ga", "Ga", "N", "N", "N", "N", "Al", "Al", "Al", "Al", "N", "N", "N", "N", "Ga", "Ga", "Ga", "Ga", "N", "N", "N", "N", "Al", "Al", "Al", "Al", "N", "N", "N", "N", "Ga", "Ga", "Ga", "Ga", "N", "N", "N", "N", "Al", "Al", "Al", "Al", "N", "N", "N", "N", "Ga", "Ga", "Ga", "Ga", "Al", "N", "N", "N", "N", "Al", "Al", "Al", "N", "N", "Ga", "Ga", "N", "Ga", "Ga", "N", "N", "Tb", "Tb", "Tb", "N", "N", "Tb", "Tb", "Tb", "Tb", "Tb", "Tb", "Tb", "Tb", "Tb"], "cartesian_positions_angstrom": [[3.71, 1.125, -15.363], [0.55, 2.897, -15.376], [-2.668, 4.915, -15.372], [-0.452, 1.128, -13.857], [-1.499, 2.865, -12.736], [1.594, 4.946, -12.573], [1.477, 1.147, -12.429], [3.161, 0.005, -10.627], [6.279, 0.009, -10.627], [1.564, 2.723, -10.592], [-1.569, 2.731, -10.48], [-1.569, 4.556, -9.888], [3.156, 1.817, -9.871], [-0.015, 1.82, -9.839], [1.567, 4.514, -9.799], [-1.573, 4.552, -7.912], [3.142, 1.814, -7.902], [0.003, 1.813, -7.888], [1.573, 4.539, -7.879], [4.715, 2.73, -7.328], [3.137, 0.006, -7.311], [-3.137, 5.451, -7.306], [1.575, 2.714, -7.306], [0.0, 0.0, -5.424], [-1.574, 2.727, -5.436], [3.145, 0.001, -5.427], [1.573, 2.724, -5.424], [1.572, 4.54, -4.752], [3.148, 1.817, -4.753], [-1.572, 4.54, -4.752], [-0.003, 1.818, -4.754], [1.573, 4.54, -2.798], [3.145, 1.816, -2.798], [-1.573, 4.54, -2.798], [0.0, 1.816, -2.798], [0.0, 0.0, -2.226], [-1.573, 2.724, -2.226], [3.145, 0.0, -2.226], [1.573, 2.724, -2.226], [0.0, 0.0, -0.334], [-1.573, 2.724, -0.334], [3.145, 0.0, -0.334], [1.573, 2.724, -0.334], [1.573, 4.54, 0.334], [3.145, 1.816, 0.334], [-1.573, 4.54, 0.334], [0.0, 1.816, 0.334], [1.573, 4.54, 2.3], [3.145, 1.816, 2.3], [-1.573, 4.54, 2.3], [0.0, 1.816, 2.3], [0.0, 0.0, 2.872], [-1.573, 2.724, 2.872], [3.145, 0.0, 2.872], [1.573, 2.724, 2.872], [0.0, -0.003, 4.757], [-1.573, 2.723, 4.76], [3.147, 0.0, 4.757], [1.571, 2.724, 4.757], [1.573, 4.539, 5.433], [3.142, 1.816, 5.432], [-1.571, 4.541, 5.431], [0.001, 1.811, 5.431], [-1.57, 2.721, 7.952], [-1.566, 4.542, 7.383], [1.573, 4.539, 7.388], [3.137, 1.818, 7.385], [0.002, 1.805, 7.383], [3.15, 5.438, 7.979], [0.005, 5.453, 7.973], [1.562, 2.725, 7.977], [0.021, 5.467, 9.865], [3.155, 5.414, 9.871], [3.125, 1.865, 10.548], [-0.033, 1.768, 10.592], [1.537, 2.737, 9.871], [1.572, 4.545, 10.572], [-1.519, 4.522, 10.573], [4.723, 2.717, 9.822], [1.564, 4.579, 12.574], [0.507, 2.783, 13.338], [3.675, 0.968, 13.339], [3.662, 4.634, 13.335], [4.698, 2.812, 14.638], [1.582, 0.991, 14.648], [2.716, 2.628, 16.092], [5.856, 1.155, 16.087], [-0.73, 4.621, 16.092], [1.566, 0.994, 19.138], [4.728, 2.786, 19.132], [1.578, 4.627, 18.903], [-0.509, 4.627, 21.857], [5.743, 0.97, 21.929], [2.6, 2.839, 21.864]]}}], "notes_on_the_results": {"notes": ["in cell 1 the two interfaces together hold much more N than the semiconductor's formula gives, as the search could add and remove atoms; a real contact with less N to draw on could have another barrier", "a negative interface energy may mean that the two crystals gain by reacting, or may come from where a free chemical potential was put in its range. The barrier is that of the arrangements found, and another search could give a different one", "the search could add or remove atoms at the chemical potentials given, as if from a reservoir, and the interface energy includes what that gained; had the two crystals been their only source, with pure elements left over or the alloy's proportions shifted, the same cells would give −1.43 J/m², or less if those elements reacted in turn"]}, "run_times": ["structure search with the learned potential PET-MAD (94 atoms): 515 s on 16 vCPUs (AMD EPYC).", "r²SCAN relaxation in our DFT code (94 atoms): 184 s on 16 vCPUs (AMD EPYC).", "r²SCAN single point in our DFT code (94 atoms): 507 s on 16 vCPUs (Intel Xeon)."]}